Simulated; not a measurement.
{"formula": "Sr2YNpO6", "space_group": "P2_1/c", "property": "magnetic ground state among collinear orders", "method": {"name": "r²SCAN+U (U = 1 eV on Np)", "program": "dft", "known_error": "Our tests don't give its error for the magnetic order of a compound of Np or Pu, and it can choose the wrong order, or give one to a crystal that really has none."}, "notes": ["The moments are spins alone, and a site's is that within a sphere whose radius is about 0.4 of its atom's shortest bond.", "A label such as O1 counts that element's sites, in the structure's order.", "The values with spin–orbit coupling rest on a further run, with no atom moved and the spins started along c. All the others leave it out. A small change in an actinide's spin doesn't show that the coupling matters little.", "The moments on neptunium are the spins alone, without the orbital moment, which opposes the spin and is usually as large or larger. The real moments on neptunium, and their order, may be quite different, or they may vanish.", "With spin–orbit coupling a gap in r²SCAN+U is usually too narrow, so it needn't be nearer the real one than the gap without."], "caution": "Some of these results are doubtful; see the notes after them.", "structure": {"cell": {"a": 5.953, "b": 6.058, "c": 10.323, "beta": 124.96}, "sites": [["Sr", "4e", 0.2592, 0.044, 0.7493], ["Y", "2a", 0, 0, 0], ["Np", "2d", 0.5, 0, 0.5], ["O", "4e", 0.1567, 0.0374, 0.2566], ["O", "4e", 0.258, 0.6955, 0.0488], ["O", "4e", 0.3572, 0.2112, 0.0545]], "relaxed_in": "r²SCAN+U (U = 1 eV on Np)", "starting_structure": "a calculated one from the Alexandria database"}, "values": {"magnetic_order": "antiferromagnetic", "kind_of_order_is_decided_in_this_method": false, "net_moment_μB_per_formula_unit": 0.0, "site_moments_μB": {"Np": [1.84, -1.84], "O1": [0.03, -0.03], "O2": [0.04, -0.04], "O3": [0.04, -0.04]}, "with_spin_orbit": {"sizes_of_spin_moments_μB": {"Np": 1.7}}, "without_it_on_the_same_k_points": {"sizes_of_spin_moments_μB": {"Np": 1.84}}, "list_of_orders": [{"order": "the ground state's order (spins opposed in all of the Np–Np pairs at 5.95 Å, none at 5.98 Å, all at 6.00 Å and none at 6.06 Å)", "energy_meV_per_magnetic_atom": -0.5}, {"order": "spins opposed in all of the Np–Np pairs at 5.95 Å, all at 5.98 Å, none at 6.00 Å and none at 6.06 Å", "energy_meV_per_magnetic_atom": -0.3}, {"order": "spins opposed in none of the Np–Np pairs at 5.95 Å, half at 5.98 Å, half at 6.00 Å and all at 6.06 Å", "energy_meV_per_magnetic_atom": -0.2}, {"order": "spins opposed in all of the Np–Np pairs at 5.95 Å, half at 5.98 Å, half at 6.00 Å and none at 6.06 Å", "energy_meV_per_magnetic_atom": -0.2}, {"order": "parallel spins", "energy_meV_per_magnetic_atom": 0}]}, "ground_state": {"method": "r²SCAN+U", "program": "dft", "energy_above_hull_meV_per_atom": 0}, "notes_on_the_results": {"notes": ["By their coarse meshes of k-points, the list's energies can be several meV off.", "The lowest orders that were compared lie within 1 meV per magnetic atom of each other, so in this method the crystal would order only below about 10 K, if at all, unless other pairs of spins couple more strongly.", "The magnetic order is undecided, since the lowest states are too close to rank with confidence. One of them has a net moment of 2.0 μB per formula unit, and the values are for another. Spins are opposed in all of the Np–Np pairs at 5.95 Å and in none at 5.98 Å. The spins form alternating (100) layers, 4.9 Å apart.", "This is the lowest state found from nine collinear starts. The list's distances and energies, per Np, are from rougher runs with fewer k-points, on the structure relaxed from parallel spins. With the full k-points, and relaxed only where that promised a gain, this state lies 0.5 meV per Np below parallel spins. Relaxing this order promised next to no gain, so its structure is the one to which the parallel start relaxed. The gap depends on the order: in r²SCAN+U and on the same k-points, another state, with a net moment of 2.0 μB per formula unit, has a gap that is 0.15 eV narrower. The list leaves out further states, from −0.1 up.", "The electrons with a U may settle in several states, and this is the lowest that a search found in this cell.", "The ground state's band edges weren't searched for again with spin–orbit coupling, so its gap with that may be too wide."]}}